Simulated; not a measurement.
{"formula": "SrSc2O4", "space_group": "Pnma", "property": "Seebeck coefficient against doping and temperature", "of": {"carriers": "holes"}, "method": {"name": "Boltzmann equation at a constant relaxation time, on r²SCAN's bands with spin–orbit coupling", "program": "Our DFT code and BoltzTraP2 26.3.1", "known_error": "In our only tests with gaps over 1 eV in r²SCAN, on three oxides and TiCoSb, whose gaps reach 2.2 eV, it fell short of all 14 measured coefficients, typically by a third. Our checks add no k-points between the lines that a note describes, so a value can occasionally be off by several times what they show, above all where many bands cross near an edge, as in a supercell."}, "notes": ["Each mass is that of one parabolic band with as many holes and the same conductivity or Seebeck coefficient.", "The values without an axis are for grains of all orientations side by side.", "While one sign of carrier conducts, the coefficient depends on how the relaxation time changes with energy, and not on its length. The second set of values has scattering in proportion to the density of states, which in doped crystals missed measurements by more, nearly always falling short, and sometimes had the wrong sign.", "Doping only moves the Fermi level in the static crystal's bands, which is crude at 10²¹ per cm³. Phonon drag and polarons are left out, and whether the crystal can be so doped or so heated isn't calculated.", "The remaining notes are on the crystal's structure and ground state.", "The gap in r²SCAN is typically 20 to 30% too narrow, by our tests."], "caution": "Some of these results are doubtful; see the notes after them.", "structure": {"cell": {"a": 9.696, "b": 3.186, "c": 11.295}, "sites": [["Sr", "4c", 0.2447, 0.25, 0.1537], ["Sc", "4c", 0.0697, 0.25, 0.39], ["Sc", "4c", 0.0787, 0.25, 0.8939], ["O", "4c", 0.0745, 0.25, 0.5737], ["O", "4c", 0.2925, 0.25, 0.8403], ["O", "4c", 0.3835, 0.25, 0.5205], ["O", "4c", 0.4782, 0.25, 0.2834]], "relaxed_in": "r²SCAN", "starting_structure": "a calculated one from the Alexandria database"}, "values": {"net_doping_per_cm3": [1e+18, 1e+19, 1e+20, 1e+21], "seebeck_coefficient_microvolt_per_K": {"300 K": [676, 478, 284, 111], "600 K": [763, 564, 367, 178], "900 K": [809, 610, 413, 219]}, "seebeck_coefficient_with_scattering_by_density_of_states_microvolt_per_K": {"300 K": [609, 411, 221, 68], "600 K": [705, 507, 310, 128], "900 K": [757, 559, 362, 171]}, "seebeck_coefficient_by_axis_microvolt_per_K": {"a": {"300 K": [644, 446, 254, 93], "600 K": [731, 533, 336, 147], "900 K": [772, 573, 375, 180]}, "b": {"300 K": [712, 513, 316, 136], "600 K": [803, 604, 407, 216], "900 K": [847, 649, 451, 255]}, "c": {"300 K": [685, 487, 291, 106], "600 K": [753, 555, 357, 162], "900 K": [793, 595, 397, 201]}}, "conductivity_over_relaxation_time_1e18_per_ohm_m_s": {"300 K": [0.012, 0.12, 1.1, 10], "600 K": [0.0095, 0.095, 0.94, 8.7], "900 K": [0.0078, 0.078, 0.77, 7.2]}, "conductivity_over_relaxation_time_by_axis_1e18_per_ohm_m_s": {"a": {"300 K": [0.014, 0.13, 1.3, 9.3], "600 K": [0.0087, 0.087, 0.85, 7.0], "900 K": [0.0061, 0.061, 0.6, 5.2]}, "b": {"300 K": [0.0084, 0.085, 0.87, 9.6], "600 K": [0.0093, 0.093, 0.94, 9.6], "900 K": [0.0092, 0.092, 0.92, 9.2]}, "c": {"300 K": [0.013, 0.13, 1.3, 12], "600 K": [0.011, 0.11, 1.0, 9.4], "900 K": [0.0081, 0.081, 0.8, 7.3]}}, "fermi_level_below_the_valence_band_top_eV": {"300 K": [-0.13, -0.07, -0.01, 0.08], "600 K": [-0.33, -0.21, -0.09, 0.04], "900 K": [-0.56, -0.38, -0.2, -0.01]}, "conductivity_mass_in_electron_masses": {"300 K": [2.4, 2.4, 2.5, 2.7], "600 K": [3.0, 3.0, 3.0, 3.3], "900 K": [3.6, 3.6, 3.6, 3.9]}, "seebeck_mass_in_electron_masses": {"300 K": [4.1, 4.1, 4.1, 4.1], "600 K": [4.0, 4.0, 4.0, 3.9], "900 K": [3.8, 3.8, 3.8, 3.8]}, "highest_power_factor_over_relaxation_time_1e10_W_per_m_K2_s": {"300 K": 14, "600 K": 27, "900 K": 35}, "doping_at_that_power_factor_per_cm3": {"300 K": 5e+20, "600 K": 1e+21, "900 K": 1e+21}, "seebeck_coefficient_at_that_power_factor_microvolt_per_K": {"300 K": 153, "600 K": 178, "900 K": 219}, "gap_of_these_bands_eV": 4.01}, "ground_state": {"method": "r²SCAN", "program": "our DFT code", "energy_above_hull_meV_per_atom": 0, "magnetic_order": "none"}, "notes_on_the_results": {"notes": ["The bands have a gap of 4.01 eV, against a gap of 4.01 eV without spin–orbit coupling.", "Within 0.3 eV of their top, the valence bands have maxima at Γ (one valley), at Γ (one valley, 0.03 eV lower), at the zone-boundary point k = (0.5, 0, 0) (one valley, 0.04 eV lower), at Γ (one valley, 0.07 eV lower) and further off at other points. Here k is in the reciprocal axes of the conventional cell. Valleys with a barrier of under 15 meV between them count as one. Where two bands cross, the interpolation can make the crossing look like a valley.", "The sums count the calculated bands' states within 1.2 eV of the band edges, with BoltzTraP2's limit on the Fermi function's argument (fd._FD_XMAX) set to 60. For the second set, our script finds the mean squared velocity at each energy in bins of 0.005 meV, on up to eight randomly shifted k-meshes.", "BoltzTraP2 interpolated the bands from 495 k-points that symmetry leaves distinct, and misses further points near the edges by about 1 meV. The crystal's lattice planes lie up to 11.3 Å apart, so each k-point near a band edge was put on a line of 16 across the zone, at right angles to those planes. As a check, the sums were repeated with lines of half as many, and with a Fourier series that is smoother from one line to the next, each time with other random shifts. That changes the given tables of Seebeck coefficients and conductivities by 2% or less, with a coefficient's size taken as at least 86 μV/K and at most 500.", "The highest power factor is sought among the dopings of 10¹⁷ to 10²¹ per cm³ that give the coefficient the carriers' own sign, and leave the Fermi level within 0.5 eV of the gap. At 600 and 900 K it is still rising at one of those limits.", "The remaining notes are on the crystal's structure and ground state.", "Only estimates put some other structures of this formula higher, so one may still be lower. They rest partly on a stored DFT result in ABINIT's r²SCAN, shifted by a fit to the scale of our DFT code's r²SCAN, and partly on a structure that a learned potential relaxed, and DFT didn't."]}, "run_times": {"this_property": ["Our DFT code, r²SCAN+SOC single point with band energies, 3 runs (28 atoms, 24 k-points): from 32 s (bands at 30 k-points) to 64 s (bands at 59 k-points) on 16 vCPUs (AMD EPYC), summing to 2.4 min.", "Our DFT code, r²SCAN+SOC single point with band energies, 3 runs (28 atoms, 24 k-points): from 3.0 min to 9.7 min (both of those: bands at 125 k-points) on 16 vCPUs (Intel Xeon), summing to 17 min.", "BoltzTraP2, band interpolation and Boltzmann transport, 3 runs (28 atoms, 28 bands): from 31 s (264 irreducible k-points) to 42 s (495 irreducible k-points) on 4 vCPUs (AMD EPYC), summing to 1.8 min.", "BoltzTraP2, band interpolation and search for valleys (28 atoms, 28 bands, 125 irreducible k-points): 4 s on 4 vCPUs (AMD EPYC).", "Together these used 5.2 vCPU-hours."]}}